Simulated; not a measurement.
{"formula": "Ba4CoOs2O12", "space_group": "R-3m", "property": "electric field gradients and quadrupole couplings", "method": {"name": "r²SCAN+U (U = 2.3 eV on Co)", "program": "dft", "known_error": "These runs use the DFT code's usual PAW data, as the ground state did."}, "notes": ["The gradients are for atoms at rest. Vzz is the tensor's principal value of largest size. A coupling is the size of eQVzz/h, for the isotope's tabulated quadrupole moment Q (Stone, IAEA, INDC(NDS)-0833, 2021). A site's number counts its element's sites in the structure's order.", "Spin–orbit coupling is left out, which can move the gradients at and beside Os. In our tests it moved some heavy elements' by next to nothing, and Bi's in Bi₂Se₃ by over half.", "We haven't compared a gradient at Os with measurement, so the known error doesn't cover it.", "The gradients are those of the magnetic state, whose order, uneven filling of the orbitals or slight distortion can give a site a gradient or an asymmetry that the structure's symmetry forbids. Where it makes a site's atoms differ, the largest is given. An NQR line leaves out the hyperfine field of that order, which would split it.", "The gradient at Os depends on how its open d shell is filled, which spin–orbit coupling, left out here, can change. In our tests on four salts of Fe with nearly degenerate d orbitals, the splittings were mostly 1.6 to 3 times too large.", "The remaining notes are on the crystal's structure and ground state.", "The magnetic orders were compared without spin–orbit coupling, which is strong on Os, and can change which is lowest.", "r²SCAN+U can choose the wrong magnetic order, or give one to a crystal that really has none."], "caution": "Some of these results are doubtful; see the notes after them.", "values": {"sites": {"Ba1": {"Vzz_1e21_V_per_m2": -0.32, "asymmetry": 0.0, "isotope": "137Ba", "quadrupole_coupling_size_MHz": 1.8, "highest_NQR_line_MHz": 0.9}, "Ba2": {"Vzz_1e21_V_per_m2": -1.99, "asymmetry": 0.0, "isotope": "137Ba", "quadrupole_coupling_size_MHz": 11.4, "highest_NQR_line_MHz": 5.69}, "Co": {"Vzz_1e21_V_per_m2": 9.17, "asymmetry": 0.0, "isotope": "59Co", "quadrupole_coupling_size_MHz": 93.1, "highest_NQR_line_MHz": 20.0}, "Os": {"Vzz_1e21_V_per_m2": -7.18, "asymmetry": 0.0, "Vzz_axis": "along c", "isotope": "189Os", "quadrupole_coupling_size_MHz": 149, "highest_NQR_line_MHz": 74.6}, "O1": {"Vzz_1e21_V_per_m2": 3.06, "asymmetry": 0.36, "isotope": "17O", "quadrupole_coupling_size_MHz": 1.89, "highest_NQR_line_MHz": 0.554}, "O2": {"Vzz_1e21_V_per_m2": 5.9, "asymmetry": 0.0, "isotope": "17O", "quadrupole_coupling_size_MHz": 3.65, "highest_NQR_line_MHz": 1.1}}}, "structure": {"cell": {"a": 5.706, "c": 27.676}, "sites": [["Ba", "6c", 0, 0, 0.1309], ["Ba", "6c", 0, 0, 0.2914], ["Co", "3a", 0, 0, 0], ["Os", "6c", 0, 0, 0.4189], ["O", "18h", 0.1566, 0.8434, 0.4548], ["O", "18h", 0.1582, 0.8418, 0.6229]], "relaxed_in": "r²SCAN+U (U = 2.3 eV on Co)", "starting_structure": "a calculated one from the Open Quantum Materials Database"}, "ground_state": {"method": "r²SCAN+U", "program": "dft", "energy_above_hull_meV_per_atom": 0, "magnetic_order": "ferrimagnetic", "kind_of_order_is_decided_in_this_method": false}, "notes_on_the_results": {"notes": ["By Löwdin's projections in the DFT code, Os's d orbitals hold 5.51 electrons, and dxy + dx²−y² − (dxz + dyz)/2 − dz² is −0.10, with z along the axis of Vzz. These counts move charge from anions to cations, so they compare only between sites with like neighbours, and to about 0.03 electron. A positive imbalance makes Vzz more positive, but uneven p orbitals, which aren't counted, often outweigh it.", "At Ba1, Ba2, Co, O1 and O2, a coarser mesh of k-points may change the gradient by up to a quarter, or by 0.04 × 10²¹ V/m² where it is small.", "The remaining notes are on the crystal's structure and ground state.", "The magnetic order is undecided, since the lowest states are too close to rank with confidence.", "The Co and Os ions lie on a symmetry axis and, by a rough count from the net moment, may have their d level partly filled. Uniform strains that split it led to no clearly lower state, but only parallel spins, which gained nothing by it, were started from a Jahn–Teller distortion that alternates from ion to ion. So r²SCAN+U could have missed a gap that needs such a distortion, or an order of the orbitals or charges.", "The electrons with a U may settle in several states, and this is the lowest that a search found in this cell.", "The crystal comes out as a metal with its U, which suits insulators: a U favours moments, and an order of charges or orbitals that would open a gap can be missed."]}, "run_times": {"this_property": ["r²SCAN+U single point with electric field gradients (19 atoms, 864 k-points, spin-polarised): 72 s on 16 vCPUs (Intel Xeon).", "r²SCAN+U single point with electric field gradients on a coarser k-mesh as a check (19 atoms, 392 k-points, spin-polarised): 2.4 min on 4 vCPUs (Intel Xeon).", "r²SCAN+U single point (19 atoms, 392 k-points, spin-polarised): 46 s on 16 vCPUs (Intel Xeon).", "Together these used 41 vCPU-minutes."]}}